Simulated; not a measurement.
{"formula": "LuFe2O4", "space_group": "P1", "property": "orbital make-up of the electronic states", "method": {"name": "r²SCAN+U (U = 2.5 eV on Fe), with Löwdin's projections of the states", "program": "our DFT code", "known_error": "In our tests on eleven compounds of Cr to Ni, VASP's U, which acts on other orbitals than our DFT code's, gave the d states 1 to 9 points more of the valence edge, in one made the lowest empty state another band's, and moved the d states' centre up by up to 0.4 eV and the anion's p down by up to 0.6 in the five where those were compared, while another choice of orbitals often changes a share by 10 to 60% of itself."}, "notes": ["Our DFT code projects the states on free atoms' orbitals, made orthogonal by Löwdin's method, and our own script averages over energy, so counts and shares are approximate.", "A shell's centre is the mean energy of the middle 80% of its filled states, over all its element's atoms, and its marks are the means around their 10% and 90% points. Its count includes its share of the bonds, so a formally empty shell has one too.", "What a shell has below the lowest energy that is counted, as in the 2s bands of N, O and F, is left out, so its count can be short.", "Energies are from the valence-band top, and states are counted down to −12 eV. A shell may have gaps between its marks, so its centre is a mean and needn't be a level. Weight in a distant band can pull a mark far out, and the centre too.", "The U lowers the filled states of the shell that it acts on and raises the empty ones, so these figures depend on its size.", "The shares of the highest filled and the lowest empty state are means over any states that are degenerate with them. Those within 0.3 eV can differ, since a flatter band nearby can outweigh that state.", "The rest of the states lies in shells that aren't named, such as most elements' outer s, or in no orbital, as between the atoms. Most metals' empty p shells aren't projected on, so their neighbours' counts and shares take in part of that weight.", "The d shell of Lu is wide enough to take in part of the neighbours' states, so its weight in the filled states can be too high.", "r²SCAN puts Lu's filled 4f levels too high, so their centre is too shallow.", "These states are calculated without spin–orbit coupling, which would split Lu 4f.", "The remaining notes are on the crystal's structure and ground state.", "In our tests on oxides, the gap in r²SCAN with a U missed measured ones by 0.5 eV on average, and was about as often too wide as too narrow.", "r²SCAN+U can choose the wrong magnetic order, or give one to a crystal that really has none.", "With a U, an order of the d orbitals can distort a crystal far more than it really does."], "caution": "The crystal's structure or ground state is in some doubt; see the notes after the results.", "structure": {"cell": {"a": 5.938, "b": 5.94, "c": 17.034, "alpha": 92.83, "beta": 93.22, "gamma": 119.89}, "sites": [["Lu", "1a", 0, 0, 0], ["Lu", "1a", 0.1549, 0.8326, 0.4931], ["Lu", "1a", 0.3328, 0.6683, 0.9919], ["Lu", "1a", 0.4947, 0.4996, 0.5019], ["Lu", "1a", 0.662, 0.3351, 0.9952], ["Lu", "1a", 0.8269, 0.1671, 0.4913], ["Fe", "1a", 0.0536, 0.7228, 0.1743], ["Fe", "1a", 0.1136, 0.1131, 0.316], ["Fe", "1a", 0.2157, 0.558, 0.6732], ["Fe", "1a", 0.2724, 0.9417, 0.8173], ["Fe", "1a", 0.3874, 0.398, 0.172], ["Fe", "1a", 0.4375, 0.775, 0.317], ["Fe", "1a", 0.5481, 0.2208, 0.6733], ["Fe", "1a", 0.6109, 0.6142, 0.8157], ["Fe", "1a", 0.7217, 0.0589, 0.1734], ["Fe", "1a", 0.7643, 0.4401, 0.3166], ["Fe", "1a", 0.8843, 0.897, 0.6718], ["Fe", "1a", 0.9328, 0.271, 0.8169], ["O", "1a", 0.0206, 0.6807, 0.0584], ["O", "1a", 0.0366, 0.0371, 0.181], ["O", "1a", 0.1104, 0.7646, 0.2993], ["O", "1a", 0.1502, 0.1569, 0.4364], ["O", "1a", 0.1712, 0.519, 0.5579], ["O", "1a", 0.2419, 0.893, 0.6854], ["O", "1a", 0.2486, 0.5816, 0.7994], ["O", "1a", 0.3104, 0.9859, 0.9368], ["O", "1a", 0.3518, 0.3581, 0.0568], ["O", "1a", 0.3918, 0.7505, 0.1865], ["O", "1a", 0.4308, 0.4494, 0.2974], ["O", "1a", 0.4712, 0.8076, 0.4323], ["O", "1a", 0.5133, 0.1761, 0.558], ["O", "1a", 0.5295, 0.5339, 0.6791], ["O", "1a", 0.607, 0.2668, 0.8008], ["O", "1a", 0.6539, 0.6557, 0.9366], ["O", "1a", 0.6794, 0.0191, 0.0583], ["O", "1a", 0.7462, 0.3932, 0.1848], ["O", "1a", 0.7551, 0.0851, 0.3001], ["O", "1a", 0.7997, 0.4825, 0.4364], ["O", "1a", 0.849, 0.8588, 0.5567], ["O", "1a", 0.885, 0.2498, 0.6863], ["O", "1a", 0.9263, 0.9459, 0.7959], ["O", "1a", 0.9749, 0.3088, 0.9322]], "relaxed_in": "r²SCAN+U (U = 2.5 eV on Fe)", "starting_structure": "a calculated one from the Materials Project"}, "values": {"filled_shells": {"Lu 5d": {"electrons_per_atom": 1.2, "centre_eV": -4.62, "lower_mark_eV": -6.1, "upper_mark_eV": -2.8}, "Lu 4f": {"electrons_per_atom": 14.0, "centre_eV": -3.56, "lower_mark_eV": -4.1, "upper_mark_eV": -3.0}, "Fe 3d": {"electrons_per_atom": 5.9, "centre_eV": -5.29, "lower_mark_eV": -8.1, "upper_mark_eV": -1.3}, "O 2p": {"electrons_per_atom": 5.1, "centre_eV": -4.29, "lower_mark_eV": -6.6, "upper_mark_eV": -2.2}}, "shares_within_0.3_eV_of_the_valence_band_top_percent": {"Fe 3d": 86, "O 2p": 12, "Lu 5d": 1, "the rest": 1}, "shares_within_0.3_eV_of_the_conduction_band_bottom_percent": {"Fe 3d": 89, "O 2p": 9, "Lu 5d": 1, "the rest": 2}, "shares_of_the_highest_filled_state_percent": {"Fe 3d": 85, "O 2p": 14, "the rest": 1}, "shares_of_the_lowest_empty_state_percent": {"Fe 3d": 90, "O 2p": 6, "Lu 5d": 1, "the rest": 3}, "other_spins_edge_below_the_valence_band_top_eV": 0.22, "other_spins_edge_above_the_conduction_band_bottom_eV": 0.17, "top_and_bottom_have_opposite_spins": true}, "ground_state": {"method": "r²SCAN+U", "program": "our DFT code", "energy_above_hull_meV_per_atom": 20, "magnetic_order": "ferrimagnetic"}, "notes_on_the_results": {"notes": ["The remaining notes are on the crystal's structure and ground state.", "The crystal's relaxation began in space group C2/m with 42 atoms in the primitive cell, and didn't keep that symmetry.", "The lowest calculated mixture of competing phases rests on the fitted energy of Fe, with which that metal's compounds are usually off by 0.1 eV for each of its atoms, and seldom by over 0.3. Alloys and other metal-rich compounds of Fe are left out in r²SCAN+U, and one of them might lower the mixture.", "Against the structure on which the magnetic orders were first compared, the lowest one's relaxation strains the crystal by up to 1.6% and shifts atoms by up to 0.16 Å.", "The electrons with a U may settle in several states, and this is the lowest that a search found in this cell."]}, "run_times": {"this_property": ["Our DFT code, r²SCAN+U single point with density of states (42 atoms, 75 k-points, 484-point k-mesh for the density of states, spin-polarised): 57 min on 16 vCPUs (Intel Xeon)."]}}